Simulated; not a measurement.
{"formula": "Li3P", "space_group": "P6_3/mmc", "property": "point defect", "of": {"defect": "Li vacancy", "site": ["Li", "4f", "1/3", "2/3", 0.5843]}, "method": {"name": "r²SCAN supercell at one k-point, searched from several starting structures in PBEsol, corrected for its size, and set against HSE06's band edges", "program": "VASP 6.6.1, with our DFT code for the band edges and the permittivity, and pydefect 0.10.1 for the correction"}, "notes": ["Aligned by the mean electrostatic potential, HSE06's valence-band top lies 0.32 eV below r²SCAN's, and its conduction-band bottom 0.13 eV below r²SCAN's, whose gap is 1.11 eV with the supercell's settings. Unless it is said below, a deep level stays put while those edges move, so its depth changes by that edge's shift."], "caution": "The crystal's structure or ground state is in some doubt; see the notes after the results.", "values": {"host_band_gap_eV": 1.3, "stable_charges": [0, -1], "transition_levels": [{"charges": "0/-1", "above_valence_band_eV": 0.13, "below_conduction_band_eV": 1.17, "kind": "shallow acceptor"}], "formation_energy_with_fermi_level_at_valence_band_top_eV": {"0": 1.2, "-1": 1.33}, "formation_energy_with_fermi_level_in_mid_gap_eV": 0.68, "growth_for_these_energies": {"favours_the_defect": "most", "chemical_potentials_from_elements_at_0_K_eV": {"Li": -0.98}, "in_equilibrium_with": ["solid LiP from the Materials Project"]}, "opposite_growth": {"chemical_potentials_from_elements_at_0_K_eV": {"Li": 0.0}, "in_equilibrium_with": ["elemental Li"], "adds_to_formation_energy_eV": 0.99}}, "structure": {"cell": {"a": 4.229, "c": 7.557}, "sites": [["Li", "2b", 0, 0, 0.25], ["Li", "4f", "1/3", "2/3", 0.5843], ["P", "2c", "1/3", "2/3", 0.25]], "relaxed_in": "r²SCAN", "starting_structure": "a measured one from the Crystallography Open Database"}, "ground_state": {"method": "r²SCAN", "program": "our DFT code", "energy_above_hull_meV_per_atom": 0, "magnetic_order": "none"}, "notes_on_the_results": {"notes": ["Charges from +1 to −1 were calculated, in a supercell of 64 atoms whose images lie 10.5 Å apart. There, at one mean-value k-point, away from Γ, VASP relaxed ten defect structures with PBEsol, and then, with r²SCAN, the best at each charge that the defect held. A relaxation stops, often at its first step in the second functional, once it is predicted to gain under 4 meV more in the first or 8 meV in the second, and that gain is counted. One that runs out of steps may have up to 50 meV left. The size correction (after Kumagai and Oba) uses a static permittivity of 10.9 to 11.0 by axis. Of two sites it is on the one that is lowest at a charge of −1, by 0.26 eV in PBEsol. Its other charges were started only there, and on another site its levels may differ.", "The level (0/−1) is shallow: no deeper state of its hole was found by a search that began in PBEsol, and a hydrogen-like model with a calculated band mass of 1.2 free-electron masses binds it by roughly 0.13 eV.", "At a charge of −1, its 7 nearest Li (at first 2.50 to 2.75 Å away) move about 0.25 Å inwards, and its 4 nearest P (at first 2.53 to 2.74 Å away) move about 0.1 Å outwards.", "The remaining notes are on the crystal's structure and ground state.", "Learned potentials relaxed some other structures of this formula and put them higher, and DFT didn't calculate them, so one may still be lower.", "At its size, the gap in r²SCAN is typically 20 to 40% too narrow, by our tests, and can be under half the real one."], "on_the_method": {"known_error": "This sort of defect wasn't checked systematically, but donors' levels deeper than 0.1 eV were 0.4 eV from measured ones on average, and anion vacancies' 0.6 eV; formation energies were 0.5 eV off for Schottky and Frenkel pairs, nearly all in halides, and a like calculation of neutral oxygen vacancies was 0.8 eV off."}}, "run_times": {"this_property": ["Our DFT code, r²SCAN single point (8 atoms, 108 k-points): 4 s on 4 vCPUs (Intel Xeon).", "Our DFT code, HSE06 single point with band energies (8 atoms, 196 k-points, bands at 2 k-points): 25 s on 16 vCPUs (Intel Xeon).", "Our DFT code, r²SCAN single point with band energies (8 atoms, 196 k-points, bands at 4 k-points): 6 s on 4 vCPUs (Intel Xeon).", "Our DFT code, r²SCAN DFPT Γ-point phonons, permittivity and Born charges with their ground state (8 atoms, 196 k-points, further k-points of its own for the field's response): 17 s on 16 vCPUs (Intel Xeon).", "pydefect, finite-size charge corrections, 9 runs: 2 to 4 s each on 4 vCPUs, summing to 32 s.", "Its runs, timed or not, include those on the perfect crystal, and any on an element, but not those behind its hull of competing phases."]}}